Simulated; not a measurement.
{"formula": "CaAg5In2", "space_group": "Immm", "property": "relaxed structure and formation energy", "method": {"name": "r²SCAN", "program": "dft", "known_error": "On alloys and other crystals with few anions or none in our tests, it missed measured formation enthalpies by 0.05 eV per atom and volumes by 1.5% on average. Its competing phases and elements may have used any of our builds. Put on one zero, their energies agreed within 0.13 meV per atom in nine of ten, but about one magnetic run in fifty ended in another state."}, "notes": ["The hull is built from a list of measured and predicted phases of these elements, in the same method. Most of those were relaxed by a learned potential and then loosely by DFT, which in a few left the potential's cell as it was.", "In our tests the cohesive energies of 22 transition metals missed by 0.4 eV per atom on average, and a compound carries its elements' errors in proportion.", "The states at the Fermi level are averaged over about 0.1 eV.", "A label such as Ag1 counts that element's sites, in the structure's order.", "The formation energy is relative to fcc Ca, fcc Ag and tetragonal In.", "Our list of phases has no other structure of this formula, so none was compared."], "structure": {"cell": {"a": 3.883, "b": 7.768, "c": 11.531}, "sites": [["Ca", "2a", 0, 0, 0], ["Ag", "2d", 0.5, 0, 0.5], ["Ag", "8l", 0, 0.1946, 0.3759], ["In", "4j", 0.5, 0, 0.2436]], "relaxed_in": "r²SCAN", "before_relaxation": {"source": "a calculated one from the Alexandria database", "space_group": "Immm", "cell": {"a": 3.865, "b": 7.989, "c": 11.528}, "sites": [["Ca", "2a", 0, 0, 0], ["Ag", "2d", 0.5, 0, 0.5], ["Ag", "8l", 0, 0.1986, 0.3748], ["In", "4j", 0.5, 0, 0.2431]]}}, "values": {"formation_energy_eV_per_atom": -0.127, "energy_above_hull_meV_per_atom": 96, "cohesive_energy_eV_per_atom": 2.78, "band_gap_eV": 0.0, "states_at_fermi_level_per_eV_per_atom": 0.4, "unenhanced_sommerfeld_coefficient_mJ_per_K2_per_mol_of_atoms": 0.94, "density_g_per_cm3": 7.73, "volume_Å3_per_atom": 21.74, "magnetic_order": "none", "dimensions_of_bonding": 3, "is_polar": false, "nearest_neighbours_Å": {"Ag–In": 2.74, "Ag–Ag": 2.85, "Ca–Ag": 3.38}, "neighbours": {"Ca": "8 Ag at 3.38 Å, 4 In at 3.41 Å and 2 Ca at 3.88 Å", "Ag1": "8 Ag at 2.85 Å and 2 In at 2.96 Å", "Ag2": "3 In (1 at 2.74 and 2 at 2.90 Å), 4 Ag (2 at 2.85, 1 at 2.86 and 1 at 3.02 Å) and 2 Ca at 3.38 Å", "In": "7 Ag (2 at 2.74, 4 at 2.90 and 1 at 2.96 Å) and 2 Ca at 3.41 Å"}, "shortest_distances_of_other_pairs_Å": {"In–In": 3.88}, "lowest_mixture_of_other_formulas": [{"formula": "Ag", "share_of_atoms": 0.625}, {"formula": "CaIn2", "space_group": "P6_3/mmc", "share_of_atoms": 0.375, "formation_energy_eV_per_atom": -0.594, "structure_is_from": "the Materials Project"}], "energy_above_that_mixture_meV_per_atom": 96}, "notes_on_the_results": {"notes": ["DFT reaches this structure both by itself and after a learned potential has taken the relaxation's first steps. No distortion of lower symmetry was looked for, except any that an order of spins or orbitals brings, so the crystal may be unstable against one.", "No lower state came from starting with parallel spins."]}, "run_times": {"relaxation_and_ground_state": ["The learned potential PET-MAD, first guess at the structure, which DFT may not use (8 atoms): 15 s on 4 vCPUs (AMD EPYC).", "r²SCAN single point, 10 runs (8 atoms): from 11 s (48 k-points, spin-polarised) to 31 s (540 k-points) on 4 vCPUs, summing to 3.4 min.", "r²SCAN relaxation, 4 runs (8 atoms): from 11 s (288 k-points, 7 steps) to 19 s (576 k-points, 10 steps) on 16 vCPUs (AMD EPYC), summing to 58 s.", "r²SCAN relaxation (8 atoms, 96 k-points, 4 steps): 15 s on 4 vCPUs (AMD EPYC).", "r²SCAN single point with band energies (8 atoms, 288 k-points, bands at 192 k-points): 11 s on 16 vCPUs (AMD EPYC).", "Together these used 34 vCPU-minutes."]}}